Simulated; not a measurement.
{"formula": "Rb3K2CuAs2", "space_group": "R-3m", "property": "spin–orbit splittings at the band edges", "method": {"name": "r²SCAN with spin–orbit coupling", "program": "dft", "known_error": "In our tests on 11 semiconductors with no atom heavier than tellurium, r²SCAN's split-off energies were typically 5% under the measured ones (in Carrier and Wei, arXiv:cond-mat/0403409), while its gaps are usually too narrow, and its spin splittings have had only one test against measurement (Sakano et al., arXiv:1205.3005)."}, "notes": ["The bands, and so the gap, were made self-consistent with spin–orbit coupling, with no atom moved.", "The crystal has an inversion, which with time reversal keeps every level twofold, so no band's spins are split.", "Coordinates of k are in the reciprocal axes of the conventional cell.", "The remaining notes are on the crystal's structure and ground state.", "The gap in r²SCAN+rVV10 is typically 20 to 30% too narrow, by our tests."], "structure": {"cell": {"a": 5.779, "c": 26.413}, "sites": [["Rb", "3a", 0, 0, 0], ["Rb", "6c", 0, 0, 0.1389], ["K", "6c", 0, 0, 0.2842], ["Cu", "3b", 0, 0, 0.5], ["As", "6c", 0, 0, 0.4125]], "relaxed_in": "r²SCAN+rVV10", "starting_structure": "a guess, made by putting other elements into another crystal's structure, and relaxing or resizing it with learned potentials"}, "values": {"r²SCAN_gap_without_the_coupling_eV": 1.24, "r²SCAN_gap_with_the_coupling_eV": 1.18, "valence_top_at": "zone-boundary point k = (0, 0, 1.5)", "conduction_bottom_at": "Γ", "valence_spin_splitting_meV": 0, "valence_spin_splitting_coefficient_α_eV_Å": 0, "conduction_spin_splitting_meV": 0, "conduction_spin_splitting_coefficient_α_eV_Å": 0}, "ground_state": {"method": "r²SCAN+rVV10", "program": "dft", "energy_above_hull_meV_per_atom": 0, "magnetic_order": "none"}, "notes_on_the_results": {"notes": ["Without the coupling, neither edge is a threefold level that lies clear of the other bands, so no split-off energy is given."]}, "run_times": {"this_property": ["r²SCAN single point, 2 runs (8 atoms): 4 s (196 k-points) and 7 s (32 k-points) on 4 vCPUs.", "r²SCAN single point with band energies, 2 runs (8 atoms, 32 k-points): 9 s (bands at 39 k-points) and 10 s (bands at 17 k-points) on 4 vCPUs (Intel Xeon).", "r²SCAN+SOC single point with band energies (8 atoms, 32 k-points, with a search for the band edges over many further k-points): 5 s on 16 vCPUs (Intel Xeon).", "Together these used 3.3 vCPU-minutes."]}}